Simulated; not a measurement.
{"formula": "MnFe4Ru", "space_group": "F-43m", "property": "relaxed structure and formation energy", "method": {"name": "r²SCAN", "program": "dft", "known_error": "On magnetic metals in our tests, it missed measured formation enthalpies by 0.08 eV per atom and volumes by 2% on average. Its competing phases and elements may have used any of our builds. Put on one zero, their energies agreed within 0.13 meV per atom in nine of ten, but about one magnetic run in fifty ended in another state."}, "notes": ["A learned potential took the relaxation's first steps, and DFT finished it. No distortion of lower symmetry was looked for, except any that an order of spins or orbitals brings, so the crystal may be unstable against one.", "The hull is built from a list of measured and predicted phases of these elements, in the same method. Most of those were relaxed by a learned potential and then loosely by DFT, which in a few left the potential's cell as it was.", "In our tests the cohesive energies of 22 transition metals missed by 0.4 eV per atom on average, and a compound carries its elements' errors in proportion.", "The states at the Fermi level are averaged over about 0.1 eV.", "The formation energy is relative to antiferromagnetic δ-Mn (lower in r²SCAN than its usual form), ferromagnetic bcc Fe and hcp Ru.", "Our list of phases has no other structure of this formula, so none was compared.", "r²SCAN puts the magnetic metals Cr, Fe and Co too low in energy beside many of their compounds, so one that has been made can seem unstable, most of all where that element is among its competing phases. In our tests, the formation energies of CoSb, Co₂P, Zr₂Co, HfCo₂, FeGe, FeSi and Cr₃Si lay about 0.1 to 0.2 eV per atom above measured ones, but those of Pt's alloys with Cr or Fe (CrPt₃, FePt, FePt₃ and Fe₃Pt) lay about as far below.", "The calculation leaves out spin–orbit coupling, which is strong on Ru, and can change or remove the moments, and with them the order and any gap.", "r²SCAN can give a metal moments that are too large, or that the real one lacks, and can choose the wrong order."], "caution": "Some of these results are doubtful; see the notes after them.", "values": {"formation_energy_eV_per_atom": 0.11, "energy_above_hull_meV_per_atom": 151, "cohesive_energy_eV_per_atom": 4.59, "band_gap_eV": 0.0, "states_at_fermi_level_per_eV_per_atom": 0.75, "unenhanced_sommerfeld_coefficient_mJ_per_K2_per_mol_of_atoms": 1.77, "density_g_per_cm3": 8.26, "volume_Å3_per_atom": 12.7, "magnetic_order": "ferrimagnetic", "kind_of_order_is_decided_in_this_method": false, "net_moment_μB_per_formula_unit": 7.32, "dimensions_of_bonding": 3, "is_polar": false, "nearest_neighbours_Å": {"Fe–Fe": 2.36, "Fe–Ru": 2.79, "Mn–Fe": 2.79}, "neighbours": {"Mn": "12 Fe at 2.79 Å and 4 Ru at 2.91 Å", "Fe": "6 Fe (3 at 2.36 and 3 at 2.40 Å), 3 Ru at 2.79 Å and 3 Mn at 2.79 Å [icosahedron]", "Ru": "12 Fe at 2.79 Å and 4 Mn at 2.91 Å"}, "lowest_mixture_of_other_formulas": [{"formula": "Fe", "share_of_atoms": 0.667}, {"formula": "MnRu", "space_group": "Pm-3m", "share_of_atoms": 0.333, "formation_energy_eV_per_atom": -0.122, "structure_is_by_analogy": true}], "energy_above_that_mixture_meV_per_atom": 151}, "structure": {"cell": {"a": 6.731}, "sites": [["Mn", "4a", 0, 0, 0], ["Fe", "16e", 0.6241, 0.6241, 0.6241], ["Ru", "4c", 0.25, 0.25, 0.25]], "relaxed_in": "r²SCAN", "before_relaxation": {"source": "a calculated one from the Alexandria database", "space_group": "F-43m", "cell": {"a": 6.614}, "sites": [["Mn", "4a", 0, 0, 0], ["Fe", "16e", 0.625, 0.625, 0.625], ["Ru", "4c", 0.25, 0.25, 0.25]]}}, "notes_on_the_results": {"notes": ["The magnetic order is undecided, since the lowest states are too close to rank with confidence."]}, "run_times": {"relaxation_and_ground_state": ["The learned potential PET-OMat, first guess at the structure, which DFT may not use (6 atoms): 9 s on 4 vCPUs (AMD EPYC).", "r²SCAN single point, 14 runs (spin-polarised): from 6 s (6 atoms, 5×5×5 k-mesh) to 49 s (12 atoms, 216 k-points, light settings) on 4 vCPUs (Intel Xeon), summing to 5.9 min.", "r²SCAN single point, 2 runs (12 atoms, 216 k-points, spin-polarised, light settings): 11 to 23 s each on 16 vCPUs.", "r²SCAN relaxation, 2 runs (6 atoms, 8×8×8 k-mesh, spin-polarised): 20 s (5 steps) and 29 s (4 steps) on 4 vCPUs (Intel Xeon).", "r²SCAN relaxation (6 atoms, 8×8×8 k-mesh, spin-polarised, 6 steps): 11 s on 16 vCPUs (AMD EPYC).", "r²SCAN single point with band energies (6 atoms, 11×11×11 k-mesh, bands at 108 k-points, spin-polarised): 25 s on 4 vCPUs (Intel Xeon).", "Together these used 41 vCPU-minutes."]}}